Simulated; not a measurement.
{"material": "amorphous SiO₂/largely crystalline HfO₂ with an oxide layer of 75% Be and 25% Tb", "family": "dipole layers between amorphous silica and largely crystalline hafnia", "design": {"dopant": "Be", "codopant": "Tb", "share": 25}, "added_cations_1e14_per_cm2": {"Be": 5.44, "Tb": 1.81}, "method": "Learned potentials made this structure. NEP89 quenched the two films, and PET-MAD relaxed them, and then, with every mass set to 25 u, melted the middle of the stack at 5000 K, held it at 3200 K for 4.5 ps, cooled it to 1400 K in 9 ps and then to 100 K, and relaxed it. r²SCAN in our DFT code at 500 eV (PAW, Γ point, dipole correction) then relaxed it for up to 12 steps, towards 0.12 eV/Å. Atoms tagged 0 stayed where the potentials put them, and those tagged 2 moved as one body. The undoped stacks' and crystalline oxides' values were calculated beforehand in our DFT code, with the same PAW files. A threshold shift is the vacuum step of a blank, which is the same stack with a layer of HfO₂, less this stack's. The learned potential is poor for open 4f shells, so it melted Y in place of Tb, and only the DFT relaxation tells the two apart. There Tb is trivalent, with its 4f electrons held in the core, so their levels are left out of the gap.", "check_against_measurements": "This method missed its check: for six elements, differences between mean shifts were 0.32 V off, where 0.25 was allowed and predicting no change gives 0.44. That supports a large change's direction, and not its size. The other quantities are unchecked. No measured shift was compared for Be. No measured shift was compared for Tb.", "limits": "There is no silicon channel, gate metal or fixed charge, and the layer was put at the interface by hand. The potentials have no explicit long-range electrostatics. PET-MAD's energies favour large dipoles more than r²SCAN's do, so it probably exaggerates differences between layers. The slab's free faces can set its gap. The melt's height is fixed by an assumed volume for each oxide, which the added thickness mostly repeats.", "note": "This is one small glass. Its step scatters from glass to glass by 0.6 to 1.2 V, depending on the layer, so only the mean of many is a prediction. A state's shares are as our DFT code divides it among the atoms, and another division would give other shares.", "caution": "Some of these results are doubtful; see the notes after them.", "zero_of_the_shifts": "The blank only adds HfO₂ to HfO₂, which should shift nothing, yet its vacuum step lies 0.26 ± 0.05 V from that of the stack with no layer, for an unknown cause. So the zero of these shifts is unsure by about that much, and those from the blank were mostly more negative than the measured ones. This layer's mean shift is negative from the blank and positive from the stack with no layer, so the calculation doesn't show which way it moves a threshold.", "threshold_shift_of_all_cells_V": {"mean": -0.131, "standard_error": 0.073, "cells": 128, "mean_from_the_stack_with_no_layer": 0.133}, "r2SCAN": {"vacuum_step_hafnia_less_silica_eV": -1.128, "slab_gap_eV": 4.495, "highest_filled_state_shares": {"O": 0.96, "Si": 0.0, "Hf": 0.04, "Be": 0.0, "Tb": 0.0}, "lowest_empty_state_shares": {"O": 0.41, "Si": 0.0, "Hf": 0.57, "Be": 0.01, "Tb": 0.01}, "threshold_shift_V": 0.354, "largest_force_left_eV_per_angstrom": 0.113, "dopants": {"Be": {"effective_coordination_number": 2.95, "oxygen_bond_angstrom": 1.544, "share_of_its_oxygens_on_Si": 0.56, "share_of_its_oxygens_on_Hf": 0.5}, "Tb": {"effective_coordination_number": 5.64, "oxygen_bond_angstrom": 2.279, "share_of_its_oxygens_on_Si": 0.18, "share_of_its_oxygens_on_Hf": 0.91}}, "Si_O_Si_bridges": 42, "oxygens_on_one_Si": 12, "O_O_bonds": 0}, "structure_from_the_learned_potentials": {"cell_angstrom": [10.5, 10.5, 28.0], "elements": "O O O O O O Si O O O O Si O Si O O O O O O Si Si O O O Si O O Si Si O O Si O O O Si Si O O O Si O Si O Si O O O O O Si Si Si O O Si Si O Si O Si O Si O O O Si O O O Si O O O Hf O O O Hf Hf Hf O O O Hf Hf O O O O O O O O O O O Hf O O Hf O Hf O Hf O O Hf Hf O O Hf O O Hf Hf Hf O O O O O Hf Hf Hf O O O O O O Hf O O O Hf Hf O O Hf Hf O O O Be O O O Be O O Tb O Tb O Be Be Be O Be", "tags": "10001101011011010100010001101011110100110100101110011000110110110010001012112222121121221212222111111221211221212112211222212111121221121112221211111111111111111", "positions_angstrom": [[0.644, 5.084, 15.16], [0.661, 9.747, 8.159], [6.392, 0.08, 5.894], [7.056, 6.276, 7.784], [8.769, 1.807, 11.988], [6.498, 4.64, 9.69], [3.548, 4.322, 8.406], [9.407, 0.918, 14.355], [1.014, 5.761, 5.536], [2.483, 8.048, 9.371], [7.445, 5.363, 14.51], [2.032, 4.522, 5.835], [3.47, 6.802, 11.631], [6.633, 9.242, 9.927], [0.21, 8.219, 6.041], [8.579, 2.086, 9.44], [8.786, 9.761, 6.884], [3.639, 5.603, 9.365], [6.623, 9.384, 8.309], [3.448, 2.837, 9.053], [7.683, 5.137, 8.715], [2.651, 6.613, 10.119], [4.848, 4.446, 7.437], [6.923, 8.059, 5.959], [3.56, 4.6, 5.183], [10.32, 6.346, 9.532], [5.918, 3.028, 14.506], [0.083, 6.417, 7.948], [1.885, 9.582, 9.248], [8.781, 2.547, 7.909], [4.488, 4.302, 11.51], [2.209, 4.925, 12.958], [0.744, 9.864, 12.204], [4.755, 5.424, 13.85], [0.452, 0.403, 5.781], [10.496, 3.301, 13.367], [10.4, 6.648, 6.338], [6.131, 1.59, 6.462], [1.223, 5.832, 10.215], [7.668, 8.218, 10.656], [1.228, 3.154, 5.386], [1.288, 4.066, 14.054], [7.602, 1.926, 7.021], [0.953, 1.858, 6.347], [1.306, 9.864, 10.713], [5.069, 4.354, 5.83], [8.906, 5.583, 9.743], [5.189, 8.684, 10.285], [6.398, 2.477, 11.032], [2.431, 1.623, 6.957], [10.278, 2.245, 7.401], [9.945, 1.795, 13.112], [7.743, 1.62, 10.759], [3.51, 1.493, 8.149], [5.62, 2.829, 5.51], [5.017, 1.381, 7.615], [3.753, 5.276, 12.611], [6.062, 4.045, 11.137], [8.871, 6.285, 5.851], [5.755, 1.73, 15.358], [0.721, 0.919, 12.594], [7.275, 6.494, 6.193], [8.804, 6.74, 12.501], [9.021, 7.937, 11.484], [2.263, 4.556, 7.447], [8.531, 4.134, 7.777], [7.161, 0.147, 10.549], [10.399, 9.663, 6.714], [6.222, 5.468, 5.438], [3.064, 0.186, 8.958], [10.134, 7.752, 10.306], [7.186, 9.444, 6.773], [5.59, 7.47, 16.714], [3.951, 10.342, 22.804], [3.352, 7.886, 14.747], [9.109, 8.132, 18.623], [9.188, 2.696, 20.803], [7.448, 7.902, 22.759], [7.453, 10.345, 22.807], [5.699, 3.944, 22.387], [5.867, 3.069, 18.763], [7.45, 1.285, 21.282], [8.839, 1.612, 17.105], [6.368, 5.108, 17.182], [3.949, 2.65, 22.754], [8.749, 9.604, 14.807], [3.954, 6.53, 21.281], [9.2, 0.166, 20.993], [9.047, 6.584, 17.08], [3.948, 5.093, 22.812], [7.345, 1.48, 19.2], [2.194, 2.69, 20.802], [0.454, 5.089, 22.817], [9.196, 7.944, 20.801], [5.702, 0.167, 20.99], [7.664, 4.009, 18.977], [6.769, 0.424, 15.197], [3.739, 9.36, 18.95], [2.173, 3.091, 18.631], [7.342, 6.75, 19.111], [7.402, 9.291, 18.942], [5.703, 9.195, 22.379], [5.696, 2.693, 20.799], [1.641, 8.563, 15.448], [7.449, 5.094, 22.816], [9.293, 2.61, 18.703], [1.815, 7.218, 16.942], [0.444, 2.647, 22.757], [9.198, 3.944, 22.391], [5.543, 8.306, 18.708], [5.702, 5.414, 20.997], [2.572, 1.979, 17.027], [7.45, 6.533, 21.287], [4.175, 4.047, 18.705], [4.561, 8.927, 12.864], [2.204, 9.192, 22.379], [0.454, 6.527, 21.284], [7.392, 0.326, 17.502], [0.564, 1.714, 19.196], [2.21, 7.939, 20.795], [7.443, 2.651, 22.759], [3.958, 7.9, 22.752], [9.202, 5.417, 21.004], [1.915, 8.328, 18.718], [3.95, 1.281, 21.279], [7.338, 6.585, 15.987], [0.225, 9.279, 18.701], [2.269, 9.767, 16.863], [2.307, 2.97, 14.597], [0.459, 7.898, 22.751], [2.248, 4.678, 17.354], [2.202, 5.412, 20.994], [9.201, 9.196, 22.384], [8.577, 9.323, 16.782], [0.431, 6.749, 19.081], [0.452, 10.339, 22.81], [0.487, 5.599, 17.087], [3.796, 0.406, 17.587], [3.984, 1.586, 19.173], [2.198, 0.164, 20.991], [0.449, 1.279, 21.284], [2.2, 3.943, 22.387], [4.048, 6.836, 19.025], [5.703, 7.942, 20.795], [4.22, 1.018, 15.345], [7.901, 5.666, 13.021], [5.856, 1.972, 17.027], [10.262, 8.424, 14.984], [1.756, 9.054, 13.214], [2.94, 2.056, 15.521], [7.246, 8.196, 14.644], [9.69, 9.236, 12.336], [4.146, 5.677, 17.19], [0.088, 4.029, 18.24], [5.294, 9.055, 14.98], [5.504, 9.878, 17.243], [4.637, 8.23, 11.55], [7.284, 5.371, 18.43], [3.194, 8.44, 13.302], [6.888, 4.681, 12.359], [6.137, 4.49, 13.925]]}, "structure_after_r2SCAN": {"cell_angstrom": [10.5, 10.5, 28.0], "elements": "O O O O O O Si O O O O Si O Si O O O O O O Si Si O O O Si O O Si Si O O Si O O O Si Si O O O Si O Si O Si O O O O O Si Si Si O O Si Si O Si O Si O Si O O O Si O O O Si O O O Hf O O O Hf Hf Hf O O O Hf Hf O O O O O O O O O O O Hf O O Hf O Hf O Hf O O Hf Hf O O Hf O O Hf Hf Hf O O O O O Hf Hf Hf O O O O O O Hf O O O Hf Hf O O Hf Hf O O O Be O O O Be O O Tb O Tb O Be Be Be O Be", "tags": "10001101011011010100010001101011110100110100101110011000110110110010001012112222121121221212222111111221211221212112211222212111121221121112221211111111111111111", "positions_angstrom": [[0.4, 5.406, 15.017], [0.661, 9.747, 8.159], [6.392, 0.08, 5.894], [7.056, 6.276, 7.784], [8.507, 1.963, 12.029], [6.465, 4.722, 9.691], [3.548, 4.322, 8.406], [9.5, 1.164, 14.282], [1.014, 5.761, 5.536], [2.469, 8.053, 9.247], [7.255, 5.718, 14.482], [2.032, 4.522, 5.835], [3.398, 6.938, 11.538], [6.568, 9.308, 9.925], [0.21, 8.219, 6.041], [8.503, 2.114, 9.448], [8.786, 9.761, 6.884], [3.634, 5.626, 9.334], [6.623, 9.384, 8.309], [3.448, 2.837, 9.053], [7.683, 5.137, 8.715], [2.63, 6.652, 10.041], [4.848, 4.446, 7.437], [6.923, 8.059, 5.959], [3.56, 4.6, 5.183], [10.302, 6.364, 9.53], [5.685, 3.429, 14.442], [0.083, 6.417, 7.948], [1.891, 9.586, 9.217], [8.781, 2.547, 7.909], [4.398, 4.463, 11.555], [2.075, 5.198, 12.914], [0.643, 10.141, 12.089], [4.607, 5.798, 13.798], [0.452, 0.403, 5.781], [10.296, 3.602, 13.176], [10.4, 6.648, 6.338], [6.131, 1.59, 6.462], [1.217, 5.857, 10.187], [7.674, 8.352, 10.61], [1.228, 3.154, 5.386], [1.056, 4.365, 13.934], [7.602, 1.926, 7.021], [0.953, 1.858, 6.347], [1.381, 9.846, 10.711], [5.069, 4.354, 5.83], [8.899, 5.588, 9.749], [5.149, 8.708, 10.304], [6.244, 2.617, 11.02], [2.431, 1.623, 6.957], [10.278, 2.245, 7.401], [9.825, 2.058, 12.969], [7.57, 1.728, 10.738], [3.51, 1.493, 8.149], [5.62, 2.829, 5.51], [5.017, 1.381, 7.615], [3.628, 5.513, 12.567], [5.97, 4.199, 11.15], [8.871, 6.285, 5.851], [5.525, 2.157, 15.319], [0.52, 1.239, 12.215], [7.275, 6.494, 6.193], [8.772, 6.918, 12.504], [9.014, 8.072, 11.444], [2.263, 4.556, 7.447], [8.531, 4.134, 7.777], [6.963, 0.26, 10.546], [10.399, 9.663, 6.714], [6.222, 5.468, 5.438], [3.064, 0.186, 8.958], [10.121, 7.781, 10.283], [7.186, 9.444, 6.773], [5.395, 7.953, 16.654], [3.677, 10.895, 22.747], [3.168, 8.384, 14.829], [8.894, 8.631, 18.575], [8.914, 3.248, 20.745], [7.174, 8.455, 22.701], [7.18, 10.898, 22.75], [5.425, 4.496, 22.329], [5.588, 3.61, 18.692], [7.176, 1.838, 21.224], [8.566, 2.168, 17.04], [6.081, 5.55, 17.172], [3.675, 3.202, 22.696], [8.609, 9.97, 14.82], [3.68, 7.082, 21.223], [8.927, 0.718, 20.936], [8.775, 7.045, 17.01], [3.674, 5.646, 22.755], [7.065, 2.013, 19.138], [1.92, 3.242, 20.744], [0.18, 5.642, 22.759], [8.922, 8.496, 20.744], [5.429, 0.719, 20.932], [7.391, 4.543, 18.97], [6.593, 0.89, 15.173], [3.506, 9.879, 18.923], [1.907, 3.592, 18.542], [7.055, 7.271, 19.051], [7.178, 9.801, 18.894], [5.429, 9.747, 22.322], [5.422, 3.246, 20.741], [1.437, 9.109, 15.432], [7.175, 5.647, 22.759], [9.02, 3.175, 18.64], [1.571, 7.701, 16.88], [0.17, 3.2, 22.7], [8.924, 4.497, 22.334], [5.326, 8.813, 18.655], [5.428, 5.966, 20.939], [2.364, 2.464, 16.968], [7.177, 7.086, 21.229], [3.885, 4.577, 18.648], [4.378, 9.165, 12.808], [1.93, 9.744, 22.322], [0.18, 7.08, 21.227], [7.173, 0.84, 17.465], [0.29, 2.281, 19.131], [1.936, 8.491, 20.737], [7.169, 3.204, 22.702], [3.684, 8.453, 22.695], [8.928, 5.97, 20.947], [1.671, 8.836, 18.67], [3.676, 1.833, 21.222], [7.09, 6.966, 15.929], [-0.013, 9.8, 18.694], [2.005, 10.286, 16.873], [1.994, 3.206, 14.482], [0.185, 8.45, 22.694], [1.972, 5.147, 17.234], [1.928, 5.964, 20.937], [8.928, 9.749, 22.327], [8.433, 9.858, 16.776], [0.164, 7.279, 19.017], [0.178, 10.891, 22.752], [0.238, 6.079, 16.901], [3.577, 0.899, 17.571], [3.73, 2.121, 19.122], [1.925, 0.716, 20.933], [0.176, 1.832, 21.226], [1.926, 4.496, 22.329], [3.775, 7.372, 18.963], [5.429, 8.495, 20.737], [4.008, 1.414, 15.286], [7.813, 5.884, 13.005], [5.582, 2.443, 16.974], [10.074, 8.741, 15.006], [1.611, 9.544, 13.279], [2.711, 2.424, 15.464], [7.098, 8.602, 14.627], [9.65, 9.43, 12.198], [3.852, 6.212, 17.131], [-0.218, 4.58, 18.107], [5.139, 9.511, 14.949], [5.288, 10.369, 17.211], [4.468, 8.365, 11.546], [7.012, 5.883, 18.405], [3.022, 8.892, 13.375], [6.789, 4.904, 12.343], [5.966, 4.86, 13.878]]}, "notes_on_the_results": {"known_limit": "Where our DFT code holds a lanthanide's 4f shell in the core, it uses pslibrary's PAW files with an added f projector. That projector was set by agreement with VASP, so a repeat in VASP isn't wholly independent. "}, "run_times": ["melt and quench of 2 cells with the learned potential PET-MAD, 64 runs (161 atoms): 2,638 to 6,477 s each on 4 vCPUs (AMD EPYC, Intel Xeon).", "r²SCAN relaxation in our DFT code, 128 runs (161 atoms): 132 to 972 s each on 16 vCPUs (AMD EPYC, Intel Xeon).", "HSE06 single point in our DFT code, 4 runs (161 atoms): 801 to 875 s each on 16 vCPUs (AMD EPYC, Intel Xeon)."]}